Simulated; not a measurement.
{"formula": "Y2Ni4ZnSi3", "space_group": "P-4m2", "property": "optical response and colour of a metal", "method": {"name": "r²SCAN", "program": "dft", "known_error": "In our tests on 21 metals, its reflectance near 633 nm missed the measured one by 4 percentage points in the median, but by 19 to 28 in copper, TiN and AuAl₂, and in an earlier test by 38 in VN."}, "notes": ["The spectrum is that of independent particles, without local fields or spin–orbit coupling. The free electrons' damping isn't calculated, but taken as 0.1 eV. The transitions between bands are smeared by 0.1 eV, and their lifetimes, which would smooth peaks and dips, are left out.", "A reflectance is a flat surface's at normal incidence, and the colour is that of its mirror reflection in daylight. They and ε are means over polarisations. The film is free-standing and has that mean ε, and the sunlight is AM1.5G. The sphere is far smaller than the wavelength, and a value for a range is a mean over photon energy.", "The lowest plasmon is taken as the first energy at which ε₁ rises through zero with an ε₂ under 2, or under 5 if that zero is sharp. The strongest peak of energy loss can lie far higher. Over 8 eV ε₁ often grazes zero, so the plasmon can be many eV wide, and another zero could have counted. Its energy hasn't been tested against measurement."], "values": {"unscreened_plasma_energy_of_free_electrons_eV": 4.45, "least_unscreened_plasma_energy_over_polarisations_eV": 3.68, "polarisation_of_plasmon_and_onset": "across c", "lowest_plasmon_eV": 16.63, "interband_onset_eV": null, "reflectance_percent": {"450 nm": 39, "550 nm": 54, "633 nm": 53, "650 nm": 53}, "permittivity_at_633_nm": {"ε1": -2.8, "ε2": 14}, "interband_ε2": {"0.5 eV": 87, "0.75 eV": 37, "1 eV": 25, "1.25 eV": 18, "1.5 eV": 14, "2 eV": 14, "3 eV": 9.0, "5 eV": 7.3}, "plasmonic_quality_−ε1/ε2_at_633_nm": 0.2, "colour_CIELAB": {"L*": 77, "a*": -3, "b*": 13, "C*": 13}, "sunlight_absorbed_by_an_opaque_piece_percent": 40, "daylight_through_a_10_nm_film_percent": 35, "width_of_hyperbolic_range_eV": 0.0, "absorption_of_a_small_sphere_in_water_um2_per_um3": {"400 to 700 nm": 23, "700 to 1350 nm": 7.1}, "mean_interband_ε2_from_800_to_2500_nm": 31}, "structure": {"cell": {"a": 3.971, "c": 9.471}, "sites": [["Y", "2g", 0, 0.5, 0.2484], ["Ni", "1a", 0, 0, 0], ["Ni", "1b", 0.5, 0.5, 0], ["Ni", "2g", 0, 0.5, 0.6338], ["Zn", "1c", 0.5, 0.5, 0.5], ["Si", "1d", 0, 0, 0.5], ["Si", "2g", 0, 0.5, 0.8731]], "relaxed_in": "r²SCAN", "starting_structure": "a calculated one from the Alexandria database"}, "ground_state": {"method": "r²SCAN", "program": "dft", "energy_above_hull_meV_per_atom": 0, "magnetic_order": "none"}, "notes_on_the_results": {"notes": ["The free electrons' plasma energy is 4.45 eV (4.8 across c and 3.7 along c). The plasmon is given for light polarised across c, where the crystal conducts best. That polarisation's ε₁ first rises through zero at 2.59 eV, but with an ε₂ of 8.2 that is too damped to count as a plasmon. The lowest zero that is sharp, or has little loss, is the plasmon at 16.63 eV.", "For light polarised across c, the ε₂ of the transitions between bands is already over 1 at 0.3 eV, the lowest energy that is looked at, so no onset is given. A clear window, in which it stays under 1 just above the plasmon, is looked for only where the plasmon lies under 5 eV.", "At 633 nm, depending on the polarisation, it reflects 52% across c and 56% along c, a contrast of 4 points.", "The absorption of a small sphere of it in water has no strong, clear peak between 0.5 and 5 eV, but rises to 53 μm² per μm³ by 5 eV. The sphere's plasmon needs ε₁ near −3.5 and a small ε₂.", "From 6.45 eV to 6.82 eV, ε₁ is negative for one polarisation and positive for another, and that is the widest of several such stretches. But to count as hyperbolic it has to be larger in size than ε₂ in both, and no such range is 0.05 eV wide. Within that stretch it comes nearest at 6.50 eV, where ε is 0.20 + 7.3i across c and −0.26 + 8.1i along c."]}, "run_times": {"this_property": ["r²SCAN single point with independent-particle optics (10 atoms, 384 k-points, 192-point k-mesh for the optics, 139 bands, k·p interpolation between the k-points): 1.8 min on 4 vCPUs (AMD EPYC)."]}}